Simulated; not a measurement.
{"formula": "YbTe", "space_group": "Fm-3m", "property": "an insulator's quasiparticle gap, as photoemission measures it", "method": {"name": "G₀W₀, starting from the crystal as relaxed in HSE06", "program": "dft", "settings": {"start": "HSE06"}, "as_run": ["G₀W₀ from HSE06, by the DFT code, on the structure that HSE06 relaxed in the DFT code, with the screening's full dependence on frequency and without spin–orbit coupling or phonons."], "by_quantity": ["band gap, least direct gap: G₀W₀ from HSE06"], "in_general": "One step of many-body perturbation theory corrects a starting functional's band edges for screened exchange and correlation. Excitons, phonons and spin–orbit coupling, which usually lower absorption edges, are left out. Started from r²SCAN it averaged 0.1 eV above 24 simple solids' measured gaps, and started from HSE06 0.3, scattering by 0.2. Those tests extrapolated the basis, where this calculation takes the DFT code's correction for it, and their errors needn't hold where compact d or f levels form a band edge. The DFT code calculates the quasiparticle levels. Our own scripts extrapolate them in k-points, apply the DFT code's correction for the incomplete basis, interpolate the corrections onto the crystal's denser bands, and for heavy atoms may estimate spin–orbit coupling from its effect in r²SCAN."}, "notes": ["G₀W₀ from HSE06, by the DFT code, on the structure that HSE06 relaxed in the DFT code, with the screening's full dependence on frequency and without spin–orbit coupling or phonons."], "caution": "Some of these results are doubtful; see the notes after them.", "structure": {"cell": {"a": 6.4}, "sites": [["Yb", "4a", 0, 0, 0], ["Te", "4b", 0.5, 0.5, 0.5]], "relaxed_in": "HSE06", "starting_structure": "a measured one from the Crystallography Open Database"}, "values": {"band_gap_by_G₀W₀_from_HSE06_in_eV": 2.09, "least_direct_gap_by_G₀W₀_from_HSE06_in_eV": 2.41, "excess_of_the_least_direct_gap_over_the_band_gap_by_G₀W₀_from_HSE06_in_eV": 0.32}, "notes_on_the_results": {"notes": ["Band gap by G₀W₀: 2.09 eV, indirect, from Γ to X. The least direct gap is 2.41 eV, at X.", "In HSE06, G₀W₀'s two edge states lie 1.38 eV apart. With bare exact exchange in place of HSE06's exchange and correlation they would lie 11.3 eV apart, so screening takes back 9.2 eV. The quasiparticles' weights Z are 0.71 at the top and 0.81 at the bottom.", "Convergence: 216 k-points, with the screening and the empty bands cut off at 100 eV, give an unconverged 1.51 eV between the final edge states. Extrapolating the mesh, from 64 and 216 points, changes that by +0.01 eV. The DFT code's own correction for the incomplete basis, taken from two further runs on that finer mesh, one without it and one with it and with the program's own choice of bands and screening cutoff, changes those states' separation by +0.57 eV. The numerical error is about ±0.25 eV, mostly from the basis. That error's share from the basis isn't measured for this crystal, but is taken as 40% of the correction, and at least 0.25 eV.", "The compact f levels of Yb converge very slowly with the basis in GW, so where they form a band edge, the gap rests on the DFT code's correction for that basis, and may be off by a few tenths of an eV. But its accuracy isn't established for Yb, where the error may be larger. The filled 4f level of Yb may form the valence top. Spin–orbit coupling on Te and Yb can narrow the gap by tenths of an eV or more where their p, d or f states form a band edge, above all a degenerate one."], "on_the_method": {"caveats": ["The compact f levels of Yb converge very slowly with the basis in GW, so where they form a band edge, the gap rests on the DFT code's correction for that basis, and may be off by a few tenths of an eV. But its accuracy isn't established for Yb, where the error may be larger.", "The numerical error is about ±0.25 eV, mostly from the basis. That error's share from the basis isn't measured for this crystal, but is taken as 40% of the correction, and at least 0.25 eV."], "uncertainty_of_the_calculation": {"band gap": "0.25 eV"}}}, "run_times": {"this_calculation": ["HSE06 ground state for G₀W₀, with its SCF unconverged (2 atoms, 4×4×4 k-mesh): 6 s on 4 vCPUs (Intel Xeon).", "G₀W₀@HSE06 quasiparticle energies with their ground state, 2 runs (2 atoms, 169 bands, 100 eV screening cutoff): 40 s (4×4×4 k-mesh) and 4.6 min (6×6×6 k-mesh) on 4 vCPUs (Intel Xeon).", "G₀W₀@HSE06 quasiparticle energies without the basis correction, with their ground state (2 atoms, 6×6×6 k-mesh, 169 bands, 100 eV screening cutoff): 47 s on 4 vCPUs (Intel Xeon).", "G₀W₀@HSE06 quasiparticle energies with the basis correction, with their ground state (2 atoms, 6×6×6 k-mesh, 137 bands, 100 eV screening cutoff): 45 s on 4 vCPUs (Intel Xeon).", "r²SCAN single point with band energies (2 atoms, 9×9×9 k-mesh, bands at 17 k-points): 3 s on 4 vCPUs (Intel Xeon).", "r²SCAN single point (2 atoms, 5×5×5 k-mesh): 2 s on 4 vCPUs (Intel Xeon).", "Together these used 28 vCPU-minutes."]}}